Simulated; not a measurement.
{"formula": "AlP", "space_group": "F-43m", "property": "the optical frequencies, with the atoms that move in each", "method": {"name": "lattice dynamics at Γ, starting from the crystal as relaxed in revTPSS", "program": "VASP 6.6.1", "run_in": "revTPSS", "as_run": ["VASP calculated the vibrations at Γ from displacements in revTPSS, for the relaxed crystal."], "in_general": "The harmonic frequencies at the zone centre of the primitive cell are calculated in the ground state's own method and magnetic order, for a metal or an insulator. They leave out the longitudinal shift, anharmonicity and the rest of the zone, so they can't show that a crystal is stable. Against 15 or more crystals' measurements, r²SCAN's and HSE06's highest frequency was typically 2 or 3% off, more if soft. Our DFT code gives the force constants, or VASP the forces on displaced atoms, from which our own scripts take them. The scripts impose the crystal's symmetry and the acoustic sum rule, and find the modes."}, "notes": ["VASP calculated the vibrations at Γ from displacements in revTPSS, for the relaxed crystal."], "structure": {"cell": {"a": 5.484}, "sites": [["Al", "4a", 0, 0, 0], ["P", "4c", 0.25, 0.25, 0.25]], "relaxed_in": "revTPSS", "starting_structure": "a measured one from the Crystallography Open Database"}, "values": {"lowest_optical_vibration_at_Γ_in_cm⁻¹": 431, "highest_vibration_at_Γ_without_the_longitudinal_shift_in_cm⁻¹": 431}, "notes_on_the_results": {"notes": ["Optical vibrations at Γ in cm⁻¹: 431 (×3). Its kinetic energy is 53% Al and 47% P. In a polar crystal these are the transverse frequencies.", "Each element's frequency in cm⁻¹, if one of its atoms moved in every primitive cell, all in step, with the other atoms held, as a root mean square over sites and directions: Al 315 and P 294. That leaves out the forces between an atom and its own copies, the nearest 3.9 Å away, so an atom that moved alone could be far faster. The root mean square of all the frequencies at Γ, with the three acoustic ones as zero, is 305 cm⁻¹."]}, "run_times": {"this_calculation": ["VASP, revTPSS forces in one displaced cell for Γ phonons, 2 runs (2 atoms, 6×6×6 k-mesh): 10 s each on 16 vCPUs (Intel Xeon)."]}}